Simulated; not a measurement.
{"formula": "Mo3Te2Se7Br10", "space_group": "P-1", "property": "orbital make-up of the electronic states", "method": {"name": "r²SCAN+rVV10, with Löwdin's projections of the states", "program": "our DFT code", "known_error": "In our tests on 61 crystals, our DFT code and VASP agreed within 0.05 eV on a centre and 1 point on a share nine times in ten, but another choice of orbitals often changes a share by 10 to 60% of itself, and typically moves a centre by 0.1 eV, or by 0.3 for an early metal's d and 0.7 for a metal's p."}, "notes": ["Our DFT code projects the states on free atoms' orbitals, made orthogonal by Löwdin's method, and our own script averages over energy, so counts and shares are approximate.", "A shell's centre is the mean energy of the middle 80% of its filled states, over all its element's atoms, and its marks are the means around their 10% and 90% points. Its count includes its share of the bonds, so a formally empty shell has one too.", "Energies are from the valence-band top, and states are counted down to −17 eV. A shell may have gaps between its marks, so its centre is a mean and needn't be a level. Weight in a distant band can pull a mark far out, and the centre too.", "The shares of the highest filled and the lowest empty state are means over any states that are degenerate with them. Those within 0.3 eV can differ, since a flatter band nearby can outweigh that state.", "The rest of the states lies in shells that aren't named, such as most elements' outer s, or in no orbital, as between the atoms. Most metals' empty p shells aren't projected on, so their neighbours' counts and shares take in part of that weight.", "These states are calculated without spin–orbit coupling, which would split Br 4p, Se 4p and Te 5p.", "The remaining notes are on the crystal's structure and ground state.", "The gap in r²SCAN+rVV10 is typically 20 to 30% too narrow, by our tests."], "structure": {"cell": {"a": 10.229, "b": 11.048, "c": 12.512, "alpha": 86.24, "beta": 85.34, "gamma": 75.78}, "sites": [["Mo", "2i", 0.1058, 0.0069, 0.1336], ["Mo", "2i", 0.1061, 0.0087, 0.352], ["Mo", "2i", 0.2974, 0.0947, 0.2231], ["Te", "2i", 0.3444, 0.3354, 0.2142], ["Te", "2i", 0.3675, 0.453, 0.633], ["Se", "2i", 0.0556, 0.2014, 0.2341], ["Se", "2i", 0.0908, 0.0462, 0.7408], ["Se", "2i", 0.118, 0.8116, 0.2551], ["Se", "2i", 0.2756, 0.1118, 0.0164], ["Se", "2i", 0.2752, 0.1176, 0.4329], ["Se", "2i", 0.3591, 0.9161, 0.096], ["Se", "2i", 0.3598, 0.9213, 0.3653], ["Br", "2i", 0.0859, 0.8514, 0.9818], ["Br", "2i", 0.0878, 0.8542, 0.5252], ["Br", "2i", 0.1133, 0.4935, 0.2071], ["Br", "2i", 0.1699, 0.5152, 0.5098], ["Br", "2i", 0.2599, 0.5889, 0.7908], ["Br", "2i", 0.2774, 0.2626, 0.7062], ["Br", "2i", 0.4072, 0.3766, 0.0201], ["Br", "2i", 0.4073, 0.6586, 0.2368], ["Br", "2i", 0.4438, 0.8919, 0.7886], ["Br", "2i", 0.4685, 0.6723, 0.5489]], "relaxed_in": "r²SCAN+rVV10", "starting_structure": "a measured one from the Crystallography Open Database"}, "values": {"filled_shells": {"Mo 4d": {"electrons_per_atom": 5.1, "centre_eV": -2.59, "lower_mark_eV": null, "upper_mark_eV": -0.4}, "Te 5s": {"electrons_per_atom": 1.9, "centre_eV": -11.44, "lower_mark_eV": -15.8, "upper_mark_eV": -4.5}, "Te 5p": {"electrons_per_atom": 3.1, "centre_eV": null, "lower_mark_eV": null, "upper_mark_eV": -1.5}, "Se 4p": {"electrons_per_atom": 4.0, "centre_eV": -3.28, "lower_mark_eV": -5.8, "upper_mark_eV": -1.0}, "Br 4p": {"electrons_per_atom": 5.3, "centre_eV": -2.31, "lower_mark_eV": -4.7, "upper_mark_eV": -1.0}}, "shares_within_0.3_eV_of_the_valence_band_top_percent": {"Mo 4d": 54, "Se 4p": 22, "Br 4p": 21, "Te 5p": 1, "the rest": 2}, "shares_within_0.3_eV_of_the_conduction_band_bottom_percent": {"Se 4p": 25, "Te 5p": 24, "Br 4p": 23, "Mo 4d": 21, "Te 5s": 1, "the rest": 6}, "shares_of_the_highest_filled_state_percent": {"Mo 4d": 52, "Br 4p": 25, "Se 4p": 21, "the rest": 1}, "shares_of_the_lowest_empty_state_percent": {"Se 4p": 35, "Br 4p": 20, "Te 5p": 19, "Mo 4d": 18, "Te 5s": 2, "the rest": 6}}, "ground_state": {"method": "r²SCAN+rVV10", "program": "our DFT code", "energy_above_hull_meV_per_atom": 1, "magnetic_order": "none"}, "notes_on_the_results": {"notes": ["Part of Te 5p lies far down, among the s bands, which pull its lower mark down to −10.3 eV, and can pull its centre too, which comes out at −4.48 eV, so neither is given as a value.", "Part of Mo 4d lies far down, among the s bands, which pull its lower mark down to −7.1 eV, so that isn't given as a value."]}, "run_times": {"this_property": ["Our DFT code, r²SCAN+rVV10 single point with density of states (44 atoms, 3×3×3 k-mesh, 180-point k-mesh for the density of states): 13 min on 16 vCPUs (Intel Xeon)."]}}